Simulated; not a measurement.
{"material": "Fm-3m La(111) on P6₃/mmc Co(0001)", "family": "joints between two conductors", "design": {"substrate": "Co", "film": "La Fm-3m", "fit": 1}, "method": "One abrupt interface between two stoichiometric slabs in vacuum, at 0 K, with the film strained to the substrate. Indices are on the axes of each space group's standard setting. Each crystal was relaxed beforehand in r²SCAN+rVV10 in VASP. The learned potential PET-MAD ranked its faces and endings, and with D3 chose the arrangement, and but for magnetic metals and some other magnets set the film's thinning and inner displacements and each slab's far face, which DFT holds as they are. r²SCAN+rVV10 in our DFT code (PAW, 480 eV, dipole correction) relaxed up to 6 Å on each side of the interface, and the same atoms of each slab alone, for up to three pairs of endings. The values are those of the pair with the highest work of separation less the cost of its two cuts, which is the potential's less what the bare slabs gain in DFT.", "check_against_measurements": {"summary": "The works were compared with published values for 30 pairs. The 6 pairs of solid elements, whose values rest on estimated surface energies, were 0.27 J/m² off (root mean square), but the 24 of a metal on a carbide, nitride or boride, mostly measured as liquid drops and then raised by 28% (the median by which the solid metals' calculated surface energies exceed their liquids' measured surface tensions), were 1.3 J/m² too high on average, and their differences hardly beat predicting none (1.15 against 1.26 J/m²). The work functions of 41 faces, nearly all of elements, were 0.31 eV off, and 0.11 eV too low on average. Works between other compounds, and the distance, are unchecked. About a fifth of the library was added after this comparison: most of its magnets, ordered alloys and semimetals, every crystal of over 24 atoms, and those with Pr, Nd or a noble gas.", "properties": {"work of separation": {"bar": "missed, with an error in a change of 1.18 J/m², against a bar of 0.45 and 1.44 for predicting no change", "least_change_taken_as_resolved": "1.45 J/m²"}, "contact potential": {"bar": "missed, with an error in a change of 0.41 eV, against a bar of 0.30 and 0.82 for predicting no change", "least_change_taken_as_resolved": "0.45 eV"}}}, "warnings": ["Nothing tests how far the two crystals would react in time, or whether this interface could be grown. Other faces, endings or oxygen contents can give very different values."], "caution": "Some of these results are doubtful; see the notes after them.", "substrate": {"formula": "Co", "space_group": "P6_3/mmc", "lattice_lengths_A": [2.466, 2.466, 4.003], "face": "(0001)", "cells_in_the_ending": 1, "outer_planes_before_relaxing": "Co, Co at 2.0 Å", "bare_work_function_eV": 5.08}, "film": {"formula": "La", "space_group": "Fm-3m", "lattice_lengths_A": [5.255, 5.255, 5.255], "face": "(111)", "cells_in_the_ending": 1, "outer_planes_before_relaxing": "La, La at 3.0 Å", "note": "The lattice lengths are the unstrained crystal's, and the bare levels the strained film's.", "bare_work_function_eV": 3.37}, "fit": "4 cells of La(111) on 9 of Co(0001), with [1-10] along [11-20], in 47.4 Å² and 70 atoms; the film is strained by −0.4% and −0.4% in the plane and +0.8% along its normal", "values": {"work_of_separation_J_per_m2": 3.15, "shortest_distance_across_A": 2.67, "contact_potential_eV": -1.72}, "standard_errors": {}, "definitions": {"work_of_separation_J_per_m2": "The energy to part the interface into two relaxed slabs, with the film still strained.", "shortest_distance_across_A": "The shortest distance between an atom of the substrate and one of the film.", "contact_potential_eV": "The film's work function less the substrate's, on the bare faces that join."}, "search": ["the learned potential PET-MAD, with D3's dispersion, relaxed 32 placings, and has a work of separation of 4.03 J/m² for this one", "Co ends, before relaxing and in one cell of its face, in Co, Co at 2.0 Å", "the potential has no spin, and was given Ni in place of Co", "in the search, ferromagnetic Co kept its bulk's structure throughout"], "other_endings": [], "bonding": "shortest distance across 2.67 Å (La–Co, the film's atom first); contacts within 1.17 times their covalent radii and 0.7 Å of both atoms' shortest: La–Co 27.4 per nm² at 2.67–3.31 Å", "structure": {"cell_A": [[7.399, 0.0, 0.0], [-3.699, 6.408, 0.0], [0.0, 0.0, 34.56]], "symbols": "Co Co Co Co Co Co Co Co Co Co Co Co Co Co Co Co Co Co Co Co Co Co Co Co Co Co Co Co Co Co Co Co Co Co Co Co Co Co Co Co Co Co Co Co Co Co Co Co Co Co Co Co Co Co La La La La La La La La La La La La La La La La", "substrate_atoms": 54, "positions_from_the_learned_potential_A": [[-0.0, 1.42, 6.79], [1.23, 0.71, 8.8], [-0.0, 1.42, 10.8], [1.23, 0.71, 12.8], [-0.0, 1.42, 14.8], [1.23, 0.71, 16.8], [-1.23, 3.56, 6.79], [-0.0, 2.85, 8.8], [-1.23, 3.56, 10.8], [-0.0, 2.85, 12.8], [-1.23, 3.56, 14.8], [-0.0, 2.85, 16.8], [-2.47, 5.7, 6.79], [-1.23, 4.98, 8.8], [-2.47, 5.7, 10.8], [-1.23, 4.98, 12.8], [-2.47, 5.7, 14.8], [-1.23, 4.98, 16.8], [2.47, 1.42, 6.79], [3.7, 0.71, 8.8], [2.47, 1.42, 10.8], [3.7, 0.71, 12.8], [2.47, 1.42, 14.8], [3.7, 0.71, 16.8], [1.23, 3.56, 6.79], [2.47, 2.85, 8.8], [1.23, 3.56, 10.8], [2.47, 2.85, 12.8], [1.23, 3.56, 14.8], [2.47, 2.85, 16.8], [-0.0, 5.7, 6.79], [1.23, 4.98, 8.8], [-0.0, 5.7, 10.8], [1.23, 4.98, 12.8], [-0.0, 5.7, 14.8], [1.23, 4.98, 16.8], [4.93, 1.42, 6.79], [6.17, 0.71, 8.8], [4.93, 1.42, 10.8], [6.17, 0.71, 12.8], [4.93, 1.42, 14.8], [6.17, 0.71, 16.8], [3.7, 3.56, 6.79], [4.93, 2.85, 8.8], [3.7, 3.56, 10.8], [4.93, 2.85, 12.8], [3.7, 3.56, 14.8], [4.93, 2.85, 16.8], [2.47, 5.7, 6.79], [3.7, 4.98, 8.8], [2.47, 5.7, 10.8], [3.7, 4.98, 12.8], [2.47, 5.7, 14.8], [3.7, 4.98, 16.8], [3.52, 4.23, 27.77], [3.52, 2.09, 24.94], [0.06, 3.95, 22.07], [-1.84, 3.97, 19.02], [-0.18, 4.23, 27.77], [-0.18, 2.09, 24.94], [3.75, 3.94, 22.04], [1.86, 3.98, 19.02], [5.37, 1.02, 27.77], [1.67, 5.3, 24.94], [1.9, 0.75, 21.99], [0.0, 0.77, 19.02], [1.67, 1.02, 27.77], [-2.03, 5.3, 24.94], [5.6, 0.75, 22.02], [3.7, 0.77, 19.12]], "relaxed_positions_A": [[0.0, 1.42, 6.79], [1.23, 0.71, 8.8], [0.0, 1.42, 10.8], [1.23, 0.71, 12.76], [-0.0, 1.42, 14.84], [1.27, 0.72, 16.78], [-1.23, 3.56, 6.79], [0.0, 2.85, 8.8], [-1.23, 3.56, 10.8], [0.0, 2.85, 12.77], [-1.24, 3.56, 14.84], [0.0, 2.85, 16.81], [-2.47, 5.7, 6.79], [-1.23, 4.98, 8.8], [-2.47, 5.7, 10.8], [-1.23, 4.98, 12.76], [-2.48, 5.69, 14.83], [-1.21, 5.01, 16.79], [2.47, 1.42, 6.79], [3.7, 0.71, 8.8], [2.47, 1.42, 10.8], [3.7, 0.71, 12.76], [2.45, 1.43, 14.79], [3.7, 0.71, 16.68], [1.23, 3.56, 6.79], [2.47, 2.85, 8.8], [1.23, 3.56, 10.8], [2.47, 2.85, 12.76], [1.23, 3.56, 14.83], [2.48, 2.82, 16.76], [0.0, 5.7, 6.79], [1.23, 4.98, 8.8], [0.0, 5.7, 10.8], [1.24, 4.98, 12.76], [-0.0, 5.68, 14.8], [1.21, 5.01, 16.77], [4.93, 1.42, 6.79], [6.17, 0.71, 8.8], [4.93, 1.42, 10.8], [6.17, 0.71, 12.76], [4.94, 1.43, 14.79], [6.13, 0.72, 16.78], [3.7, 3.56, 6.79], [4.93, 2.85, 8.8], [3.7, 3.56, 10.8], [4.93, 2.85, 12.76], [3.7, 3.57, 14.83], [4.91, 2.82, 16.77], [2.47, 5.7, 6.79], [3.7, 4.98, 8.8], [2.47, 5.7, 10.8], [3.7, 4.98, 12.76], [2.48, 5.69, 14.83], [3.7, 4.98, 16.83], [3.53, 4.36, 28.15], [3.54, 2.23, 25.32], [0.05, 4.11, 22.23], [-1.83, 3.79, 19.28], [-0.17, 4.36, 28.15], [-0.16, 2.23, 25.32], [3.71, 4.07, 22.27], [1.9, 3.81, 19.28], [5.38, 1.16, 28.15], [1.69, 5.43, 25.32], [1.84, 0.88, 22.28], [0.04, 0.64, 19.24], [1.68, 1.16, 28.15], [-2.01, 5.43, 25.32], [5.58, 0.88, 22.18], [3.72, 0.58, 19.35]], "largest_force_eV_per_A": 0.11}, "notes_on_the_results": {"warnings": ["The joined cell has rearranged, moving an atom of La in La by 2.2 Å, and another search could end elsewhere.", "Alone, the slab of La has rearranged, moving an atom of La by 2.1 Å. Its bare levels are that slab's, and the work is measured against it.", "Relaxation hadn't settled in the joined cell (0.11 eV/Å)."]}, "run_times": ["structure search with the learned potential PET-MAD and D3 (70 atoms): 121 s on 16 vCPUs (AMD EPYC).", "r²SCAN+rVV10 relaxation of a slab in our DFT code, 2 runs (70 atoms): 4,929 to 7,800 s each on 16 vCPUs (Intel Xeon).", "r²SCAN+rVV10 relaxation of a slab in our DFT code, 2 runs (54 to 70 atoms): 381 to 3,803 s each on 16 vCPUs (AMD EPYC, Intel Xeon).", "r²SCAN+rVV10 single point of a slab in our DFT code (70 atoms): 791 s on 60 vCPUs (Intel Xeon).", "r²SCAN+rVV10 single point of a slab in our DFT code (54 atoms): 423 s on 16 vCPUs (AMD EPYC).", "r²SCAN+rVV10 relaxation of a slab in our DFT code (16 atoms): 530 s on 16 vCPUs (Intel Xeon).", "r²SCAN+rVV10 single point of a slab in our DFT code (16 atoms): 89 s on 16 vCPUs (Intel Xeon).", "a step, with no result as it stopped with an error, 2 runs: 1,488 to 2,424 s each on 16 vCPUs (Intel Xeon)."]}